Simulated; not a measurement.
{"material": "amorphous SiO₂/largely crystalline HfO₂ with an oxide layer of 75% Ca and 25% Na", "family": "dipole layers between amorphous silica and largely crystalline hafnia", "design": {"dopant": "Ca", "codopant": "Na", "share": 25}, "added_cations_1e14_per_cm2": {"Ca": 5.44, "Na": 1.81}, "method": "Learned potentials made this structure. NEP89 quenched the two films, and PET-MAD relaxed them, and then, with every mass set to 25 u, melted the middle of the stack at 5000 K, held it at 3200 K for 4.5 ps, cooled it to 1400 K in 9 ps and then to 100 K, and relaxed it. r²SCAN at 500 eV (PAW, Γ point, dipole correction) then relaxed it for up to 12 steps, towards 0.12 eV/Å. Atoms tagged 0 stayed where the potentials put them, and those tagged 2 moved as one body. The undoped stacks' and crystalline oxides' values were calculated beforehand in the DFT code, with the same PAW files. A threshold shift is the vacuum step of a blank, which is the same stack with a layer of HfO₂, less this stack's.", "check_against_measurements": "This method missed its check: for six elements, differences between mean shifts were 0.32 V off, where 0.25 was allowed and predicting no change gives 0.44. That supports a large change's direction, and not its size. The other quantities are unchecked. No measured shift was compared for Ca. No measured shift was compared for Na.", "limits": "There is no silicon channel, gate metal or fixed charge, and the layer was put at the interface by hand. The potentials have no explicit long-range electrostatics. PET-MAD's energies favour large dipoles more than r²SCAN's do, so it probably exaggerates differences between layers. The slab's free faces can set its gap. The melt's height is fixed by an assumed volume for each oxide, which the added thickness mostly repeats.", "note": "This is one small glass. Its step scatters from glass to glass by 0.6 to 1.2 V, depending on the layer, so only the mean of many is a prediction. A state's shares are as the DFT code divides it among the atoms, and another division would give other shares.", "zero_of_the_shifts": "The blank only adds HfO₂ to HfO₂, which should shift nothing, yet its vacuum step lies 0.26 ± 0.05 V from that of the stack with no layer, for an unknown cause. So the zero of these shifts is unsure by about that much, and those from the blank were mostly more negative than the measured ones.", "threshold_shift_of_all_cells_V": {"mean": -1.138, "standard_error": 0.086, "cells": 128, "mean_from_the_stack_with_no_layer": -0.874}, "r2SCAN": {"vacuum_step_hafnia_less_silica_eV": -0.028, "slab_gap_eV": 3.938, "highest_filled_state_shares": {"Si": 0.0, "O": 0.94, "Hf": 0.05, "Ca": 0.01, "Na": 0.0}, "lowest_empty_state_shares": {"Si": 0.21, "O": 0.64, "Hf": 0.07, "Ca": 0.06, "Na": 0.02}, "threshold_shift_V": -1.22, "largest_force_left_eV_per_angstrom": 0.739, "dopants": {"Ca": {"effective_coordination_number": 4.81, "oxygen_bond_angstrom": 2.34, "share_of_its_oxygens_on_Si": 0.54, "share_of_its_oxygens_on_Hf": 0.65}, "Na": {"effective_coordination_number": 4.95, "oxygen_bond_angstrom": 2.434, "share_of_its_oxygens_on_Si": 1.0, "share_of_its_oxygens_on_Hf": 0.0}}, "Si_O_Si_bridges": 40, "oxygens_on_one_Si": 16, "O_O_bonds": 0}, "structure_from_the_learned_potentials": {"cell_angstrom": [10.5, 10.5, 28.0], "elements": "Si O O O O O O Si O Si O O Si O Si Si O O O O O O O Si O Si Si Si O Si O O Si O Si O O O Si Si O O O O O O Si Si O O O O O O Si Si O O O O O Si Si O O O O Si O Si O Si Hf O O Hf O O Hf Hf Hf O O Hf O O Hf O O O O O O Hf Hf O O Hf O O O O O O O O Hf O O Hf O O Hf Hf O O Hf O O O O O O Hf O Hf O O O Hf O O O Hf Hf Hf Hf O O O O O Hf Hf O O Ca Ca O O O Ca Ca Na O O Ca Ca Na", "tags": "111010101010111010011001010101100011111010010110000111001101001101000001211112221112221121212212111211121112221221221211222121111212212121212222111111111111111", "positions_angstrom": [[6.571, 4.571, 15.356], [3.219, 9.827, 10.743], [0.167, 2.482, 14.002], [4.388, 4.452, 6.014], [2.902, 7.203, 11.42], [7.135, 4.186, 5.947], [2.153, 4.827, 10.428], [8.097, 5.47, 6.323], [4.514, 1.223, 11.904], [2.338, 1.19, 5.759], [6.534, 0.994, 9.704], [5.652, 2.505, 7.392], [5.676, 6.301, 8.956], [8.464, 2.974, 9.319], [0.426, 1.966, 12.436], [0.326, 8.301, 8.384], [8.565, 6.995, 12.052], [5.387, 7.601, 7.992], [7.51, 8.94, 6.925], [5.99, 6.8, 12.192], [3.944, 4.933, 12.355], [2.685, 3.723, 7.727], [7.8, 0.941, 7.516], [0.752, 4.039, 10.302], [9.202, 10.196, 5.37], [5.52, 0.524, 13.015], [0.176, 9.542, 5.701], [3.366, 5.686, 11.05], [9.549, 5.746, 5.622], [3.157, 0.933, 11.092], [7.587, 4.94, 10.657], [5.148, 8.707, 5.73], [6.307, 1.23, 8.164], [0.181, 9.492, 7.316], [2.157, 8.562, 10.799], [5.155, 4.133, 14.632], [9.727, 8.752, 9.496], [4.448, 5.888, 9.886], [8.621, 4.533, 9.362], [5.132, 10.328, 5.986], [7.49, 4.946, 14.038], [1.743, 5.409, 5.786], [5.978, 4.854, 8.228], [10.111, 5.047, 9.813], [0.517, 6.892, 7.594], [3.238, 1.757, 9.653], [3.751, 4.478, 13.93], [0.481, 6.482, 6.02], [0.49, 7.967, 5.234], [2.345, 2.781, 5.301], [3.814, 0.568, 5.441], [6.816, 7.1, 9.832], [1.75, 8.324, 9.256], [0.326, 3.432, 11.719], [2.765, 4.144, 6.156], [6.256, 7.944, 6.662], [6.856, 1.375, 12.973], [6.876, 7.837, 14.433], [8.501, 5.274, 7.898], [5.845, 9.444, 12.52], [6.557, 0.323, 5.324], [7.849, 10.387, 6.254], [5.684, 7.979, 13.306], [1.128, 8.804, 11.99], [1.267, 0.123, 5.129], [0.897, 2.742, 9.273], [5.297, 0.058, 7.612], [2.272, 2.344, 8.472], [1.971, 1.234, 7.342], [5.749, 4.013, 6.838], [7.004, 6.656, 6.043], [7.292, 6.44, 11.266], [10.077, 2.108, 22.436], [3.183, 9.138, 16.607], [0.793, 4.401, 16.79], [1.815, 5.425, 18.396], [10.216, 6.256, 18.418], [3.679, 3.857, 22.862], [2.236, 7.356, 21.34], [4.827, 5.605, 22.428], [5.566, 5.414, 18.602], [4.807, 0.449, 14.461], [6.132, 5.589, 16.55], [10.075, 5.608, 22.444], [6.077, 5.606, 20.844], [6.119, 0.355, 22.81], [4.081, 1.917, 18.854], [2.71, 3.256, 14.031], [8.927, 7.359, 22.871], [4.569, 10.251, 18.651], [8.93, 0.364, 22.87], [2.336, 0.558, 19.334], [8.928, 3.856, 22.866], [4.826, 9.103, 22.434], [2.561, 9.208, 18.507], [0.826, 9.101, 20.859], [7.533, 0.291, 19.035], [1.128, 4.219, 14.815], [7.73, 7.628, 19.295], [0.87, 3.859, 22.809], [9.379, 8.495, 14.307], [5.128, 7.441, 18.518], [2.118, 3.667, 19.221], [3.354, 9.104, 21.046], [0.235, 5.744, 13.878], [0.604, 9.421, 18.092], [7.967, 9.234, 15.595], [8.606, 2.109, 21.047], [0.87, 0.358, 22.809], [7.492, 7.358, 21.337], [3.54, 5.615, 17.595], [3.678, 7.356, 22.861], [10.078, 9.107, 22.446], [9.026, 4.765, 17.59], [8.605, 9.11, 21.06], [3.351, 5.606, 21.045], [4.446, 0.26, 16.392], [0.833, 2.107, 20.853], [7.458, 4.545, 18.808], [6.108, 9.406, 16.614], [0.825, 5.611, 20.857], [3.357, 2.105, 21.052], [6.12, 3.863, 22.809], [7.635, 1.687, 17.528], [3.679, 0.354, 22.865], [9.747, 8.165, 18.811], [5.638, 1.697, 17.401], [7.467, 3.391, 16.079], [4.774, 3.721, 19.081], [7.493, 0.359, 21.342], [2.128, 7.363, 19.21], [8.604, 5.609, 21.056], [6.118, 7.352, 22.805], [8.876, 6.5, 14.135], [7.49, 3.859, 21.337], [6.294, 9.033, 18.665], [4.826, 2.106, 22.441], [8.211, 0.707, 15.878], [6.08, 2.112, 20.858], [8.897, 5.886, 16.007], [0.869, 7.358, 22.818], [6.08, 9.102, 20.852], [2.241, 3.856, 21.336], [2.242, 0.355, 21.338], [9.315, 2.748, 17.904], [3.089, 1.597, 17.138], [2.016, 7.519, 13.704], [4.471, 7.193, 16.198], [8.685, 8.595, 17.221], [1.868, 1.331, 11.967], [2.821, 5.602, 14.71], [0.852, 1.934, 18.394], [8.349, 2.31, 14.19], [5.527, 9.399, 9.985], [9.756, 0.976, 11.921], [4.255, 7.836, 13.982], [9.08, 0.956, 9.559], [9.505, 9.089, 11.87], [6.54, 2.765, 11.088]]}, "structure_after_r2SCAN": {"cell_angstrom": [10.5, 10.5, 28.0], "elements": "Si O O O O O O Si O Si O O Si O Si Si O O O O O O O Si O Si Si Si O Si O O Si O Si O O O Si Si O O O O O O Si Si O O O O O O Si Si O O O O O Si Si O O O O Si O Si O Si Hf O O Hf O O Hf Hf Hf O O Hf O O Hf O O O O O O Hf Hf O O Hf O O O O O O O O Hf O O Hf O O Hf Hf O O Hf O O O O O O Hf O Hf O O O Hf O O O Hf Hf Hf Hf O O O O O Hf Hf O O Ca Ca O O O Ca Ca Na O O Ca Ca Na", "tags": "111010101010111010011001010101100011111010010110000111001101001101000001211112221112221121212212111211121112221221221211222121111212212121212222111111111111111", "positions_angstrom": [[6.674, 4.358, 15.119], [3.31, 9.736, 10.647], [0.264, 2.198, 13.894], [4.388, 4.452, 6.014], [2.888, 7.131, 11.41], [7.135, 4.186, 5.947], [2.155, 4.786, 10.394], [8.097, 5.47, 6.323], [4.617, 1.133, 11.773], [2.338, 1.19, 5.759], [6.551, 0.979, 9.696], [5.652, 2.505, 7.392], [5.692, 6.298, 8.927], [8.533, 2.898, 9.202], [0.495, 1.788, 12.314], [0.326, 8.301, 8.384], [8.657, 6.878, 11.913], [5.387, 7.601, 7.992], [7.51, 8.94, 6.925], [6.051, 6.661, 12.043], [4.1, 4.806, 12.141], [2.685, 3.723, 7.727], [7.8, 0.941, 7.516], [0.763, 3.989, 10.307], [9.202, 10.196, 5.37], [5.645, 0.365, 12.82], [0.176, 9.542, 5.701], [3.387, 5.653, 10.967], [9.549, 5.746, 5.622], [3.25, 0.844, 10.984], [7.596, 4.822, 10.574], [5.148, 8.707, 5.73], [6.307, 1.23, 8.164], [0.181, 9.492, 7.316], [2.203, 8.514, 10.799], [5.194, 4.056, 14.479], [9.709, 8.752, 9.474], [4.394, 5.946, 9.765], [8.647, 4.451, 9.308], [5.132, 10.328, 5.986], [7.53, 4.799, 13.802], [1.743, 5.409, 5.786], [5.978, 4.854, 8.228], [10.111, 4.98, 9.824], [0.517, 6.892, 7.594], [3.291, 1.724, 9.583], [3.826, 4.341, 13.689], [0.481, 6.482, 6.02], [0.49, 7.967, 5.234], [2.345, 2.781, 5.301], [3.814, 0.568, 5.441], [6.907, 7.025, 9.739], [1.727, 8.302, 9.268], [0.4, 3.325, 11.725], [2.765, 4.144, 6.156], [6.256, 7.944, 6.662], [6.982, 1.209, 12.832], [7.053, 7.704, 14.174], [8.501, 5.274, 7.898], [5.972, 9.304, 12.275], [6.557, 0.323, 5.324], [7.849, 10.387, 6.254], [5.803, 7.869, 13.125], [1.208, 8.818, 12.005], [1.267, 0.123, 5.129], [0.91, 2.704, 9.277], [5.297, 0.058, 7.612], [2.272, 2.344, 8.472], [1.971, 1.234, 7.342], [5.749, 4.013, 6.838], [7.004, 6.656, 6.043], [7.368, 6.333, 11.161], [9.935, 1.442, 22.013], [3.224, 8.655, 16.191], [0.922, 4.101, 16.361], [1.777, 4.82, 18.048], [10.157, 5.684, 18.165], [3.537, 3.191, 22.439], [2.095, 6.69, 20.918], [4.686, 4.939, 22.006], [5.409, 5.001, 18.334], [4.886, 0.2, 14.216], [6.31, 5.278, 16.448], [9.934, 4.941, 22.021], [5.935, 4.94, 20.421], [5.977, -0.311, 22.387], [4.02, 1.435, 18.525], [2.81, 3.106, 13.719], [8.786, 6.693, 22.448], [4.598, 9.793, 18.284], [8.789, -0.302, 22.448], [2.228, -0.205, 18.9], [8.787, 3.19, 22.443], [4.684, 8.437, 22.011], [2.87, 8.498, 18.16], [0.685, 8.435, 20.436], [7.379, -0.201, 18.757], [1.189, 4.044, 14.447], [7.344, 6.68, 18.833], [0.728, 3.193, 22.386], [9.539, 8.288, 14.324], [4.737, 7.161, 18.174], [2.079, 3.002, 18.793], [3.213, 8.438, 20.624], [0.313, 5.651, 13.644], [0.769, 8.566, 17.537], [8.068, 8.96, 15.585], [8.464, 1.443, 20.624], [0.729, -0.308, 22.386], [7.35, 6.692, 20.914], [3.562, 5.1, 17.304], [3.537, 6.69, 22.438], [9.936, 8.441, 22.023], [8.826, 4.367, 17.374], [8.464, 8.444, 20.637], [3.209, 4.94, 20.622], [4.481, -0.202, 16.093], [0.692, 1.44, 20.43], [7.32, 3.494, 18.579], [6.115, 8.884, 16.309], [0.683, 4.944, 20.434], [3.216, 1.439, 20.629], [5.978, 3.196, 22.386], [7.523, 1.499, 17.601], [3.538, -0.312, 22.442], [10.011, 7.647, 18.53], [5.64, 1.261, 17.079], [7.491, 3.132, 15.829], [4.701, 3.238, 18.728], [7.352, -0.307, 20.92], [2.011, 6.732, 18.857], [8.462, 4.943, 20.633], [5.977, 6.686, 22.382], [8.962, 6.319, 13.993], [7.348, 3.193, 20.914], [6.358, 8.451, 18.306], [4.684, 1.44, 22.018], [8.206, 0.394, 15.901], [5.938, 1.446, 20.436], [8.935, 5.578, 15.801], [0.728, 6.692, 22.396], [5.938, 8.436, 20.429], [2.099, 3.189, 20.913], [2.101, -0.311, 20.915], [9.438, 2.449, 17.469], [3.073, 1.092, 16.792], [2.042, 7.567, 13.807], [4.522, 6.738, 15.84], [8.541, 8.321, 17.354], [1.922, 1.182, 11.816], [2.887, 5.47, 14.435], [0.868, 1.313, 17.874], [8.497, 1.875, 14.219], [5.579, 9.341, 9.886], [9.808, 0.84, 11.784], [4.376, 7.735, 13.794], [9.046, 0.839, 9.547], [9.566, 8.972, 11.844], [6.567, 2.747, 11.131]]}, "run_times": ["melt and quench of 2 cells with the learned potential PET-MAD, 64 runs (159 atoms): 2,047 to 5,089 s each on 4 vCPUs (AMD EPYC, Intel Xeon).", "r²SCAN relaxation, 128 runs (159 atoms): 94 to 1,174 s each on 16 vCPUs (AMD EPYC, Intel Xeon).", "HSE06 single point, 4 runs (159 atoms): 416 to 817 s each on 16 vCPUs (AMD EPYC, Intel Xeon)."]}